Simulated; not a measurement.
{"formula": "CaLaY2In4", "space_group": "R-3m", "property": "Bader charges", "method": {"name": "r²SCAN, with Bader's analysis of the density", "program": "our DFT code", "known_error": "In our tests on over 100 crystals, our DFT code's and VASP's mean charges of an element differed by 0.01 e in the median, and by about 0.3 e at most, in perchlorates, where our DFT code's match a calculation with all the electrons."}, "notes": ["Sites are numbered by element in the order of the structure's list, and are given only where an element's atoms differ by 0.05 e or more.", "A Bader charge is not an oxidation state: in a salt it's usually smaller, and in an alloy it also counts how the atoms share the space.", "Our own script averages the atoms' charges, and gives any maximum of the density on a bond between two like atoms of a non-metal or metalloid to those atoms.", "Electrons between the atoms, as in an electride, count as an atom's unless the density has a maximum there."], "structure": {"cell": {"a": 5.404, "c": 26.688}, "sites": [["Ca", "3a", 0, 0, 0], ["La", "3b", 0, 0, 0.5], ["Y", "6c", 0, 0, 0.252], ["In", "6c", 0, 0, 0.1238], ["In", "6c", 0, 0, 0.3736]], "relaxed_in": "r²SCAN", "starting_structure": "a calculated one from the Alexandria database"}, "values": {"mean_charges_e": {"Ca": 1.31, "La": 1.16, "Y": 1.44, "In": -1.34}, "charges_of_unlike_sites_e": {"In1": -1.31, "In2": -1.36}, "mean_basin_volumes_Å3": {"Ca": 15.1, "La": 25.2, "Y": 19.5, "In": 36.5}}, "ground_state": {"method": "r²SCAN", "program": "our DFT code", "energy_above_hull_meV_per_atom": 30, "magnetic_order": "none"}, "run_times": {"this_property": ["Our DFT code, r²SCAN single point with Bader charges (8 atoms, 500 k-points): 18 s on 4 vCPUs (AMD EPYC)."]}}